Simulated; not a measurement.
{"material": "amorphous Si₃₇B₃₅H₂₈ at 2.081 g/cm³", "nominal_atomic_percent": {"B": 35.0, "H": 28.0, "Si": 37.0}, "how_its_cells_were_made": "Learned potentials (NEPs) cooled 6 melts of about 124 atoms (starting temperature 2100 to 2300 K) at 4.6 to 20 K/ps, at the stated density. Of several coolings of each, the amorphous one of lowest energy was annealed by the learned potential PET-MAD. The amorphous ones were 6 from NEP89. VASP, in r²SCAN+rVV10 without spin, then relaxed each glass's atoms at 0 K. Springs hindered gas molecules from forming while it was hot. The density is an input. So fast a quench leaves far more dangling bonds than a real film has, and the composition may really crystallise or unmix.", "cells": 6, "density": {"method": "It's an input.", "g_per_cm3": 2.08}, "pressure": {"method": "The static pressure at that density, in r²SCAN+rVV10 by our DFT code.", "known_error": "It was within 1.5 GPa of VASP's in 19 films. It depends on the quench, and isn't a prediction of a deposited film's stress.", "gpa": 3.2}, "thermal_conductivity": {"method": "Calculated by the harmonic theory of Allen and Feldman, in r²SCAN+rVV10 without spin, by our plane-wave PAW DFT code. That relaxed each cell's atoms again at its volume, to 0.003 eV/Å, and found its force constants by perturbation theory, at 500 eV and the k-point (¼, ¼, ¼). They were interpolated to 4×4×4 wavevectors, with the long-ranged forces of the Born charges. Those forces are left out in cell 4, where the filled and empty levels at that k-point, which may be a defect's, lie within 0.5 eV, and the levels there are smeared by 0.05 eV. A mode's diffusivity sums its couplings to the others by the heat flux, and we gave that sum's delta function a Gaussian's standard deviation of 1.5 to 1.6 meV, which is four spacings of the lower half of the modes. The modes have Bose–Einstein statistics, and the structure is frozen at every temperature. Anharmonicity, the long free paths of sound waves, any electrons' heat and a film's interfaces are left out.", "known_error": "It failed its check, and can read far too low. For 17 films of silicon nitride, silicon and carbon at room temperature, it gave a median 0.7 of the measured value, and 0.4 to 1.0 for eight in ten. It told them apart no better than one constant does. Hydrogenated silicon came out at a third of the measured value, and a bulk diamond-like carbon at under a tenth. Three carbon films read 0.8 to 1.5 at room temperature, and 0.4 to 0.9 at 100 K.", "numerical_tests": "In tests on ten networks' cells, more k-points moved the value at 300 K by 1% or less, and the Born charges' forces by up to 3%. Twice the atoms raised silicon's by 11%. VASP's force constants, with our own sum, agreed within about 1% in one cell.", "cautions": ["Some of these results are doubtful; see the notes after them."], "at_300_k_w_per_m_k": 0.525, "its_standard_error_over_the_cells": 0.009, "by_cell_at_300_k_w_per_m_k": {"1": 0.49, "2": 0.525, "3": 0.532, "4": 0.51, "5": 0.552, "6": 0.541}, "thermal_diffusivity_at_300_k_mm2_per_s": 0.272, "by_temperature_w_per_m_k": {"100 K": 0.312, "150 K": 0.406, "200 K": 0.462, "250 K": 0.5, "300 K": 0.525, "400 K": 0.556, "500 K": 0.573, "600 K": 0.584}, "notes_on_the_results": {"cautions": ["In cells 2, 3, 4, 5 and 6, halving or doubling the Gaussian changes the value at 100 K by 10 to 14%."]}}, "minimum_thermal_conductivity": {"method": "Cahill and Pohl's formula, for comparison, with the speeds of sound from Voigt's averages of VASP's r²SCAN+rVV10 elastic constants. For those a learned potential proposed how the ions follow a strain.", "known_error": "For 17 films, the value at 300 K was a median 0.75 of the measured one, and 0.55 to 1.5 for eight in ten. It told them apart no better than one constant does.", "longitudinal_and_transverse_speeds_km_per_s": [7.72, 4.37], "at_300_k_w_per_m_k": 1.4, "at_high_temperature_w_per_m_k": 1.8}, "thermodynamics": {"method": "Our harmonic sums over the same r²SCAN+rVV10 modes of our DFT code, at constant volume.", "known_error": "They weren't checked against measurements. They leave out anharmonicity, expansion, the glass transition and the configurational entropy.", "heat_capacity_j_per_g_k": {"100 K": 0.283, "150 K": 0.467, "200 K": 0.641, "250 K": 0.795, "300 K": 0.927, "400 K": 1.12, "500 K": 1.25, "600 K": 1.34}, "vibrational_entropy_at_300_k_j_per_k_and_mole_of_atoms": 11.4, "zero_point_energy_mev_per_atom": 135.0}, "vibrations": {"method": "Our sums over the same harmonic r²SCAN+rVV10 modes and Allen–Feldman diffusivities of our DFT code, with the cells pooled. A participation ratio is 1 where all atoms share a mode's energy equally.", "known_error": "They weren't checked against measurements. In four cells of various glasses, VASP's wavenumbers agreed within about 5 cm⁻¹ (root mean square). So small a cell describes the lowest band poorly, and overstates a localised mode's participation ratio.", "columns": ["per cent of the modes", "their mean diffusivity in mm²/s", "per cent of the conductivity at 300 K", "their mean participation ratio at Γ", "per cent of the infrared intensity at Γ, by the Born charges of cells 1, 2, 3, 5 and 6"], "by_wavenumber_per_cm": {"0 to 200": [14.9, 0.623, 61.6, 0.29, 4.1], "200 to 400": [17.1, 0.274, 27.3, 0.27, 7.2], "400 to 600": [19.6, 0.092, 8.2, 0.19, 10.0], "600 to 800": [16.8, 0.037, 1.9, 0.15, 13.2], "800 to 1000": [18.1, 0.031, 1.0, 0.14, 6.7], "1000 to 1200": [3.9, 0.016, 0.1, 0.09, 3.4], "1200 to 1400": [0.3, 0.0, 0.0, 0.01, 0.3], "1400 to 1600": [0.1, 0.001, 0.0, 0.01, 1.4], "1600 to 1800": [0.1, 0.011, 0.0, 0.01, 4.4], "1800 to 2000": [0.2, 0.002, 0.0, 0.01, 4.2], "2000 to 2200": [1.3, 0.004, 0.0, 0.01, 15.7], "2200 to 2400": [0.9, 0.0, 0.0, 0.01, 4.1], "2400 to 2600": [2.8, 0.003, 0.0, 0.01, 14.8], "2600 to 2800": [3.7, 0.002, 0.0, 0.01, 10.3], "2800 to 3000": [0.1, 0.0, 0.0, 0.01, 0.0]}}, "dielectric_response": {"method": "Perturbation theory in r²SCAN+rVV10 by our DFT code, on a shifted 2×2×2 mesh, with the ions' part from the harmonic modes at Γ. One soft mode can dominate that part in a cell, so these are medians over cells 1, 2, 3, 5 and 6.", "known_error": "These weren't checked against measurements, and defect levels in a quenched cell's gap can inflate them. In 16 cells the electronic constant was a median 7% above that of a method in VASP, and the static one 11%. In cell 2, the program warned that the k-points may be too few for this response.", "electronic_dielectric_constant": 13.7, "static_dielectric_constant": 16.9, "mean_born_charges_e": {"B": -0.22, "H": -0.4, "Si": 0.54}}, "run_times": ["r²SCAN+rVV10 relaxation, perturbation theory with a field and Allen–Feldman sums in our DFT code, 5 runs (124 atoms): 693 to 820 s each on 16 vCPUs (AMD EPYC).", "r²SCAN+rVV10 relaxation, perturbation theory and Allen–Feldman sums in our DFT code (123 atoms): 678 s on 16 vCPUs (AMD EPYC)."]}